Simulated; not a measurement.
{"formula": "C45H27EuO6", "space_group": "P1", "property": "electric field gradients and quadrupole couplings", "method": {"name": "r²SCAN+rVV10", "program": "dft", "known_error": "In our tests on 74 crystals, none a known magnet or with a U, 83 quadrupole couplings lay typically 10% from the measured ones, but small ones can be far off, and in four salts with nearly degenerate d orbitals Fe's Mössbauer splittings were mostly 1.6 to 3 times too large."}, "notes": ["The gradients are for atoms at rest. Vzz is the tensor's principal value of largest size. A coupling is the size of eQVzz/h, for the isotope's tabulated quadrupole moment Q (Stone, IAEA, INDC(NDS)-0833, 2021). A site's number counts its element's sites in the structure's order.", "Spin–orbit coupling is left out, which can move the gradients at and beside Eu. In our tests it moved some heavy elements' by next to nothing, and Bi's in Bi₂Se₃ by over half.", "The gradients are those of the magnetic state, whose order, uneven filling of the orbitals or slight distortion can give a site a gradient or an asymmetry that the structure's symmetry forbids. Where it makes a site's atoms differ, the largest is given. An NQR line leaves out the hyperfine field of that order, which would split it.", "Our tests had no ²H. Where water or a CH₃, NH₃ or NH₄ group turns, a measured coupling is an average, and can be far smaller.", "The remaining notes are on the crystal's structure and ground state.", "r²SCAN can make the volume of a compound of divalent Eu 5% too small. It also binds trivalent Eu too weakly, by about 0.6 eV for each Eu atom beyond its usual error, in our test against measurement."], "caution": "Some of these results are doubtful; see the notes after them.", "values": {"sites": {"Eu": {"Vzz_1e21_V_per_m2": null}, "H1": {"Vzz_1e21_V_per_m2": 2.88, "asymmetry": 0.05, "isotope": "2H", "quadrupole_coupling_size_MHz": 0.199, "highest_NQR_line_MHz": 0.152}, "H2": {"Vzz_1e21_V_per_m2": 2.84, "asymmetry": 0.08, "isotope": "2H", "quadrupole_coupling_size_MHz": 0.196, "highest_NQR_line_MHz": 0.151}, "H3": {"Vzz_1e21_V_per_m2": 2.84, "asymmetry": 0.07, "isotope": "2H", "quadrupole_coupling_size_MHz": 0.197, "highest_NQR_line_MHz": 0.151}, "H4": {"Vzz_1e21_V_per_m2": 2.91, "asymmetry": 0.06, "isotope": "2H", "quadrupole_coupling_size_MHz": 0.201, "highest_NQR_line_MHz": 0.154}, "H5": {"Vzz_1e21_V_per_m2": 2.92, "asymmetry": 0.07, "isotope": "2H", "quadrupole_coupling_size_MHz": 0.202, "highest_NQR_line_MHz": 0.155}, "H6": {"Vzz_1e21_V_per_m2": 2.85, "asymmetry": 0.08, "isotope": "2H", "quadrupole_coupling_size_MHz": 0.197, "highest_NQR_line_MHz": 0.152}, "H7": {"Vzz_1e21_V_per_m2": 2.87, "asymmetry": 0.07, "isotope": "2H", "quadrupole_coupling_size_MHz": 0.199, "highest_NQR_line_MHz": 0.152}, "H8": {"Vzz_1e21_V_per_m2": 2.88, "asymmetry": 0.06, "isotope": "2H", "quadrupole_coupling_size_MHz": 0.199, "highest_NQR_line_MHz": 0.152}, "H9": {"Vzz_1e21_V_per_m2": 2.92, "asymmetry": 0.06, "isotope": "2H", "quadrupole_coupling_size_MHz": 0.202, "highest_NQR_line_MHz": 0.154}, "H10": {"Vzz_1e21_V_per_m2": 2.92, "asymmetry": 0.07, "isotope": "2H", "quadrupole_coupling_size_MHz": 0.202, "highest_NQR_line_MHz": 0.155}, "H11": {"Vzz_1e21_V_per_m2": 2.85, "asymmetry": 0.08, "isotope": "2H", "quadrupole_coupling_size_MHz": 0.197, "highest_NQR_line_MHz": 0.152}, "H12": {"Vzz_1e21_V_per_m2": 2.87, "asymmetry": 0.08, "isotope": "2H", "quadrupole_coupling_size_MHz": 0.199, "highest_NQR_line_MHz": 0.153}, "H13": {"Vzz_1e21_V_per_m2": 2.9, "asymmetry": 0.07, "isotope": "2H", "quadrupole_coupling_size_MHz": 0.2, "highest_NQR_line_MHz": 0.154}, "H14": {"Vzz_1e21_V_per_m2": 2.89, "asymmetry": 0.07, "isotope": "2H", "quadrupole_coupling_size_MHz": 0.199, "highest_NQR_line_MHz": 0.153}, "H15": {"Vzz_1e21_V_per_m2": 2.9, "asymmetry": 0.06, "isotope": "2H", "quadrupole_coupling_size_MHz": 0.2, "highest_NQR_line_MHz": 0.153}, "H16": {"Vzz_1e21_V_per_m2": 2.84, "asymmetry": 0.07, "isotope": "2H", "quadrupole_coupling_size_MHz": 0.196, "highest_NQR_line_MHz": 0.15}, "H17": {"Vzz_1e21_V_per_m2": 2.88, "asymmetry": 0.08, "isotope": "2H", "quadrupole_coupling_size_MHz": 0.199, "highest_NQR_line_MHz": 0.153}, "H18": {"Vzz_1e21_V_per_m2": 2.92, "asymmetry": 0.07, "isotope": "2H", "quadrupole_coupling_size_MHz": 0.202, "highest_NQR_line_MHz": 0.155}, "H19": {"Vzz_1e21_V_per_m2": 2.86, "asymmetry": 0.07, "isotope": "2H", "quadrupole_coupling_size_MHz": 0.198, "highest_NQR_line_MHz": 0.152}, "H20": {"Vzz_1e21_V_per_m2": 2.87, "asymmetry": 0.08, "isotope": "2H", "quadrupole_coupling_size_MHz": 0.199, "highest_NQR_line_MHz": 0.153}, "H21": {"Vzz_1e21_V_per_m2": 2.84, "asymmetry": 0.07, "isotope": "2H", "quadrupole_coupling_size_MHz": 0.196, "highest_NQR_line_MHz": 0.151}, "H22": {"Vzz_1e21_V_per_m2": 2.87, "asymmetry": 0.06, "isotope": "2H", "quadrupole_coupling_size_MHz": 0.198, "highest_NQR_line_MHz": 0.152}, "H23": {"Vzz_1e21_V_per_m2": 2.86, "asymmetry": 0.07, "isotope": "2H", "quadrupole_coupling_size_MHz": 0.198, "highest_NQR_line_MHz": 0.152}, "H24": {"Vzz_1e21_V_per_m2": 2.89, "asymmetry": 0.06, "isotope": "2H", "quadrupole_coupling_size_MHz": 0.2, "highest_NQR_line_MHz": 0.153}, "H25": {"Vzz_1e21_V_per_m2": 2.89, "asymmetry": 0.07, "isotope": "2H", "quadrupole_coupling_size_MHz": 0.2, "highest_NQR_line_MHz": 0.154}, "H26": {"Vzz_1e21_V_per_m2": 2.92, "asymmetry": 0.07, "isotope": "2H", "quadrupole_coupling_size_MHz": 0.202, "highest_NQR_line_MHz": 0.155}, "H27": {"Vzz_1e21_V_per_m2": 2.91, "asymmetry": 0.06, "isotope": "2H", "quadrupole_coupling_size_MHz": 0.201, "highest_NQR_line_MHz": 0.154}, "C1": {"Vzz_1e21_V_per_m2": 2.8, "asymmetry": 0.29}, "C2": {"Vzz_1e21_V_per_m2": 2.96, "asymmetry": 0.22}, "C3": {"Vzz_1e21_V_per_m2": 2.7, "asymmetry": 0.37}, "C4": {"Vzz_1e21_V_per_m2": 3.04, "asymmetry": 0.3}, "C5": {"Vzz_1e21_V_per_m2": 2.79, "asymmetry": 0.3}, "C6": {"Vzz_1e21_V_per_m2": 2.79, "asymmetry": 0.29}, "C7": {"Vzz_1e21_V_per_m2": 3.01, "asymmetry": 0.3}, "C8": {"Vzz_1e21_V_per_m2": 3.88, "asymmetry": 0.41}, "C9": {"Vzz_1e21_V_per_m2": 2.78, "asymmetry": 0.31}, "C10": {"Vzz_1e21_V_per_m2": 2.62, "asymmetry": 0.13}, "C11": {"Vzz_1e21_V_per_m2": 3.88, "asymmetry": 0.42}, "C12": {"Vzz_1e21_V_per_m2": 2.65, "asymmetry": 0.42}, "C13": {"Vzz_1e21_V_per_m2": 2.62, "asymmetry": 0.12}, "C14": {"Vzz_1e21_V_per_m2": 2.09, "asymmetry": 0.45}, "C15": {"Vzz_1e21_V_per_m2": 2.1, "asymmetry": 0.46}, "C16": {"Vzz_1e21_V_per_m2": 2.68, "asymmetry": 0.41}, "C17": {"Vzz_1e21_V_per_m2": 2.84, "asymmetry": 0.18}, "C18": {"Vzz_1e21_V_per_m2": 2.65, "asymmetry": 0.14}, "C19": {"Vzz_1e21_V_per_m2": 2.85, "asymmetry": 0.18}, "C20": {"Vzz_1e21_V_per_m2": 3.2, "asymmetry": 0.29}, "C21": {"Vzz_1e21_V_per_m2": 3.9, "asymmetry": 0.42}, "C22": {"Vzz_1e21_V_per_m2": 2.99, "asymmetry": 0.3}, "C23": {"Vzz_1e21_V_per_m2": 2.79, "asymmetry": 0.28}, "C24": {"Vzz_1e21_V_per_m2": 2.86, "asymmetry": 0.16}, "C25": {"Vzz_1e21_V_per_m2": 2.84, "asymmetry": 0.22}, "C26": {"Vzz_1e21_V_per_m2": 2.75, "asymmetry": 0.33}, "C27": {"Vzz_1e21_V_per_m2": 2.66, "asymmetry": 0.14}, "C28": {"Vzz_1e21_V_per_m2": 2.78, "asymmetry": 0.27}, "C29": {"Vzz_1e21_V_per_m2": 2.74, "asymmetry": 0.36}, "C30": {"Vzz_1e21_V_per_m2": 2.95, "asymmetry": 0.23}, "C31": {"Vzz_1e21_V_per_m2": 2.06, "asymmetry": 0.48}, "C32": {"Vzz_1e21_V_per_m2": 2.62, "asymmetry": 0.12}, "C33": {"Vzz_1e21_V_per_m2": 2.76, "asymmetry": 0.31}, "C34": {"Vzz_1e21_V_per_m2": 2.87, "asymmetry": 0.16}, "C35": {"Vzz_1e21_V_per_m2": 3.19, "asymmetry": 0.3}, "C36": {"Vzz_1e21_V_per_m2": 3.18, "asymmetry": 0.29}, "C37": {"Vzz_1e21_V_per_m2": 2.64, "asymmetry": 0.15}, "C38": {"Vzz_1e21_V_per_m2": 2.65, "asymmetry": 0.42}, "C39": {"Vzz_1e21_V_per_m2": 2.84, "asymmetry": 0.19}, "C40": {"Vzz_1e21_V_per_m2": 2.8, "asymmetry": 0.34}, "C41": {"Vzz_1e21_V_per_m2": 2.76, "asymmetry": 0.32}, "C42": {"Vzz_1e21_V_per_m2": 2.99, "asymmetry": 0.22}, "C43": {"Vzz_1e21_V_per_m2": 2.73, "asymmetry": 0.33}, "C44": {"Vzz_1e21_V_per_m2": 2.87, "asymmetry": 0.16}, "C45": {"Vzz_1e21_V_per_m2": 2.8, "asymmetry": 0.24}, "O1": {"Vzz_1e21_V_per_m2": -12.3, "asymmetry": 0.43, "Vzz_axis": "at 86° to its shortest bond (to C)", "isotope": "17O", "quadrupole_coupling_size_MHz": 7.63, "highest_NQR_line_MHz": 2.21}, "O2": {"Vzz_1e21_V_per_m2": -12.9, "asymmetry": 0.39, "Vzz_axis": "at 86° to its shortest bond (to C)", "isotope": "17O", "quadrupole_coupling_size_MHz": 8.0, "highest_NQR_line_MHz": 2.33}, "O3": {"Vzz_1e21_V_per_m2": -12.8, "asymmetry": 0.4, "Vzz_axis": "at 86° to its shortest bond (to C)", "isotope": "17O", "quadrupole_coupling_size_MHz": 7.9, "highest_NQR_line_MHz": 2.3}, "O4": {"Vzz_1e21_V_per_m2": -11.3, "asymmetry": 0.81, "Vzz_axis": "at 87° to its shortest bond (to C)", "isotope": "17O", "quadrupole_coupling_size_MHz": 6.99, "highest_NQR_line_MHz": 1.91}, "O5": {"Vzz_1e21_V_per_m2": -11.6, "asymmetry": 0.79, "Vzz_axis": "at 87° to its shortest bond (to C)", "isotope": "17O", "quadrupole_coupling_size_MHz": 7.18, "highest_NQR_line_MHz": 1.97}, "O6": {"Vzz_1e21_V_per_m2": -11.1, "asymmetry": 0.83, "Vzz_axis": "at 87° to its shortest bond (to C)", "isotope": "17O", "quadrupole_coupling_size_MHz": 6.87, "highest_NQR_line_MHz": 1.87}}}, "structure": {"cell": {"a": 3.755, "b": 15.515, "c": 15.959, "alpha": 118.33, "beta": 94.35, "gamma": 94.98}, "sites": [["Eu", "1a", 0, 0, 0], ["H", "1a", 0.0936, 0.3734, 0.8032], ["H", "1a", 0.1019, 0.8633, 0.7422], ["H", "1a", 0.1242, 0.4325, 0.5064], ["H", "1a", 0.1384, 0.7209, 0.4388], ["H", "1a", 0.2001, 0.8002, 0.2465], ["H", "1a", 0.2275, 0.8443, 0.1192], ["H", "1a", 0.2782, 0.3186, 0.5642], ["H", "1a", 0.279, 0.1481, 0.5359], ["H", "1a", 0.3357, 0.6359, 0.2209], ["H", "1a", 0.3631, 0.442, 0.1749], ["H", "1a", 0.3649, 0.2712, 0.1408], ["H", "1a", 0.3911, 0.7413, 0.7756], ["H", "1a", 0.4323, 0.8767, 0.4524], ["H", "1a", 0.4982, 0.5149, 0.0644], ["H", "1a", 0.537, 0.6163, 0.6216], ["H", "1a", 0.5953, 0.4691, 0.901], ["H", "1a", 0.6307, 0.2216, 0.9424], ["H", "1a", 0.6598, 0.582, 0.3311], ["H", "1a", 0.6681, 0.4169, 0.7338], ["H", "1a", 0.671, 0.0337, 0.2578], ["H", "1a", 0.6787, 0.0501, 0.55], ["H", "1a", 0.6815, 0.4542, 0.6002], ["H", "1a", 0.919, 0.2252, 0.6453], ["H", "1a", 0.9516, 0.3708, 0.9515], ["H", "1a", 0.9567, 0.5487, 0.4544], ["H", "1a", 0.969, 0.7168, 0.5849], ["H", "1a", 0.972, 0.0062, 0.3828], ["C", "1a", 0.1044, 0.7847, 0.5913], ["C", "1a", 0.1449, 0.1617, 0.4817], ["C", "1a", 0.1469, 0.2562, 0.4973], ["C", "1a", 0.178, 0.8671, 0.6798], ["C", "1a", 0.1971, 0.7873, 0.5081], ["C", "1a", 0.2745, 0.7478, 0.178], ["C", "1a", 0.2877, 0.7724, 0.1065], ["C", "1a", 0.3006, 0.8226, 0.9521], ["C", "1a", 0.3498, 0.6541, 0.1633], ["C", "1a", 0.352, 0.9579, 0.6908], ["C", "1a", 0.3531, 0.0418, 0.8689], ["C", "1a", 0.3593, 0.8734, 0.5155], ["C", "1a", 0.3749, 0.7042, 0.0149], ["C", "1a", 0.3773, 0.7242, 0.9376], ["C", "1a", 0.4334, 0.0449, 0.7802], ["C", "1a", 0.4371, 0.5868, 0.0767], ["C", "1a", 0.4399, 0.9608, 0.6059], ["C", "1a", 0.4444, 0.6527, 0.8464], ["C", "1a", 0.4495, 0.6089, 0.0001], ["C", "1a", 0.4496, 0.6708, 0.767], ["C", "1a", 0.482, 0.1271, 0.1707], ["C", "1a", 0.4956, 0.331, 0.2092], ["C", "1a", 0.4969, 0.4269, 0.2283], ["C", "1a", 0.5272, 0.5589, 0.8337], ["C", "1a", 0.5298, 0.5398, 0.9107], ["C", "1a", 0.5323, 0.6007, 0.681], ["C", "1a", 0.5947, 0.134, 0.7879], ["C", "1a", 0.6049, 0.049, 0.6141], ["C", "1a", 0.6078, 0.4877, 0.7427], ["C", "1a", 0.6128, 0.5083, 0.6686], ["C", "1a", 0.6539, 0.2118, 0.2644], ["C", "1a", 0.66, 0.3088, 0.2788], ["C", "1a", 0.6635, 0.5065, 0.3174], ["C", "1a", 0.6836, 0.1353, 0.7024], ["C", "1a", 0.6929, 0.2219, 0.8775], ["C", "1a", 0.8024, 0.096, 0.3243], ["C", "1a", 0.8034, 0.1931, 0.3368], ["C", "1a", 0.8259, 0.4884, 0.3859], ["C", "1a", 0.8278, 0.3901, 0.3694], ["C", "1a", 0.8581, 0.2244, 0.7103], ["C", "1a", 0.8708, 0.3051, 0.8823], ["C", "1a", 0.9528, 0.3067, 0.7979], ["C", "1a", 0.9702, 0.081, 0.3944], ["C", "1a", 0.9803, 0.2751, 0.4257], ["C", "1a", 0.9885, 0.3709, 0.4395], ["O", "1a", 0.0432, 0.8271, 0.9], ["O", "1a", 0.1551, 0.099, 0.923], ["O", "1a", 0.2237, 0.069, 0.1687], ["O", "1a", 0.4802, 0.9772, 0.8865], ["O", "1a", 0.4907, 0.9013, 0.0193], ["O", "1a", 0.5936, 0.1167, 0.0929]], "relaxed_in": "r²SCAN+rVV10", "starting_structure": "a measured one from the Crystallography Open Database"}, "ground_state": {"method": "r²SCAN+rVV10", "program": "dft", "energy_above_hull_meV_per_atom": 173, "magnetic_order": "ferromagnetic", "kind_of_order_is_decided_in_this_method": false}, "notes_on_the_results": {"notes": ["In 10²¹ V/m², Vzz comes out as −4.63 (asymmetry 0.74) at Eu. That isn't given as a value, since the f shell isn't half full, and this calculation can't be relied on for which of its orbitals are filled.", "By Löwdin's projections, O1's p orbital along the axis of Vzz holds 1.78 electrons, and the two across it 1.50 each on average; O2's p orbital along the axis of Vzz holds 1.79 electrons, and the two across it 1.50 each on average; O3's p orbital along the axis of Vzz holds 1.79 electrons, and the two across it 1.50 each on average. These counts move charge from anions to cations, so they compare only between sites with like neighbours, and to about 0.03 electron. In our tests such counts followed large changes of a gradient, but not always those of about 10%.", "At H1, H2, H3, H4, H5, H6, H7, H8, H9, H10, H11, H12, H13, H14, H15, H16, H17, H18, H19, H20, H21, H22, H23, H24, H25, H26, H27, C1, C2, C3, C4, C5, C6, C7, C8, C9, C10, C11, C12, C13, C14, C15, C16, C17, C18, C19, C20, C21, C22, C23, C24, C25, C26, C27, C28, C29, C30, C31, C32, C33, C34, C35, C36, C37, C38, C39, C40, C41, C42, C43, C44 and C45, a coarser mesh of k-points may change the gradient by up to a quarter, or by 0.04 × 10²¹ V/m² where it is small.", "Where the asymmetry is near 1, Vzz's sign and axis say little.", "The remaining notes are on the crystal's structure and ground state.", "The crystal's relaxation began in space group R3 with 79 atoms in the primitive cell, and didn't keep that symmetry.", "Its Eu has a moment of about 6 μB, which marks it as trivalent, or nearly so. The real trivalent ion has no moment in its ground state, since its orbital moment, which is left out here, cancels its spin. r²SCAN+rVV10 also puts its one empty majority-spin 4f level at or just above the Fermi level, which closes any real gap or makes it far too narrow.", "The magnetic order is undecided, since the lowest states are too close to rank with confidence.", "The ground state's Fermi level lies about 0.8 eV above a gap of about 0.4 eV, with 9 electrons between them for every 79 atoms, and less than 0.1 eV below a gap of about 1.8 eV, with 1 hole between them for every 79 atoms. A functional without exact exchange, or a high symmetry, can spread out a carrier that the real crystal traps. r²SCAN puts europium's filled 4f states too high, which often closes a gap, and then makes its magnetic order unreliable. In that functional the crystal's electrons nearly fill whole bands, so the real one may well be a semiconductor.", "r²SCAN+rVV10 can choose the wrong magnetic order in a metal."]}, "run_times": {"this_property": ["r²SCAN+rVV10 single point with electric field gradients, 2 runs (79 atoms, spin-polarised): 19 min (99 k-points) and 60 min (126 k-points) on 16 vCPUs (AMD EPYC).", "r²SCAN+rVV10 single point with electric field gradients, with its SCF unconverged (79 atoms, 99 k-points, spin-polarised): 28 min on 16 vCPUs (AMD EPYC).", "r²SCAN+rVV10 single point, with its SCF unconverged (79 atoms, 126 k-points, spin-polarised): 48 min on 16 vCPUs (AMD EPYC).", "r²SCAN+rVV10 single point (79 atoms, 126 k-points, spin-polarised): 69 min on 32 vCPUs (Intel Xeon).", "Together these used 78 vCPU-hours."]}}